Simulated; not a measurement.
{"formula": "CaPd4In", "space_group": "F-43m", "property": "orbital make-up of the electronic states", "method": {"name": "r²SCAN, with Löwdin's projections of the states", "program": "our DFT code", "known_error": "In our tests on 61 crystals, our DFT code and VASP agreed within 0.05 eV on a centre and 1 point on a share nine times in ten, but another choice of orbitals often changes a share by 10 to 60% of itself, and typically moves a centre by 0.1 eV, or by 0.3 for an early metal's d and 0.7 for a metal's p."}, "notes": ["Our DFT code projects the states on free atoms' orbitals, made orthogonal by Löwdin's method, and our own script averages over energy, so counts and shares are approximate.", "A shell's centre is the mean energy of the middle 80% of its filled states, over all its element's atoms, and its marks are the means around their 10% and 90% points. Its count includes its share of the bonds, so a formally empty shell has one too.", "Energies are from the Fermi level, and states are counted down to −12 eV, or −17 for In 5s and In 5p. A shell may have gaps between its marks, so its centre is a mean and needn't be a level. Weight in a distant band can pull a mark far out, and the centre too.", "Densities of states are of both spins, and are converged to about 5%, except beside narrow peaks and in dips. Those at the Fermi level are averaged over about 0.1 eV, so beside a steep edge they take in its tail.", "The rest of the states lies in shells that aren't named, such as most elements' outer s, or in no orbital, as between the atoms. Most metals' empty p shells aren't projected on, so their neighbours' counts and shares take in part of that weight.", "The empty d shell of Ca is projected on for the shares, and not for the counts.", "The d shell of Ca is wide enough to take in part of the neighbours' states, so its weight at the Fermi level can be too high.", "These states are calculated without spin–orbit coupling, which would split In 5p."], "structure": {"cell": {"a": 7.564}, "sites": [["Ca", "4a", 0, 0, 0], ["Pd", "16e", 0.6245, 0.6245, 0.6245], ["In", "4c", 0.25, 0.25, 0.25]], "relaxed_in": "r²SCAN", "starting_structure": "a calculated one from the Alexandria database"}, "values": {"filled_shells": {"Pd 4d": {"electrons_per_atom": 9.4, "centre_eV": -2.75, "lower_mark_eV": -4.5, "upper_mark_eV": -1.1}, "In 5s": {"electrons_per_atom": 1.4, "centre_eV": -5.2, "lower_mark_eV": -7.0, "upper_mark_eV": -0.7}, "In 5p": {"electrons_per_atom": 2.0, "centre_eV": -3.19, "lower_mark_eV": -4.7, "upper_mark_eV": -0.9}}, "states_at_the_fermi_level_per_eV_per_atom": 0.44, "mean_states_per_eV_per_atom_in_ranges_from_the_fermi_level": {"−1.5 to 0 eV": 0.9, "−0.3 to 0 eV": 0.45, "0 to 0.3 eV": 0.4, "0 to 1.5 eV": 0.44}, "shares_at_the_fermi_level_percent": {"Pd 4d": 71, "In 5p": 9, "Ca 3d": 5, "In 5s": 3, "the rest": 13}, "states_at_the_fermi_level_per_eV_per_atom_of_its_element": {"Ca 3d": 0.12, "Pd 4d": 0.47, "In 5s": 0.082, "In 5p": 0.23}}, "ground_state": {"method": "r²SCAN", "program": "our DFT code", "energy_above_hull_meV_per_atom": 75, "magnetic_order": "none"}, "notes_on_the_results": {"notes": ["Within 1.5 eV of the Fermi level the density of states, per eV and atom and averaged over about 0.1 eV, is highest (2.37) at the lower end of that range. Within 1.5 eV of the Fermi level it is lowest (0.28) at +0.35 eV."]}, "run_times": {"this_property": ["Our DFT code, r²SCAN single point with density of states, 2 runs (6 atoms, 8×8×8 k-mesh, 15×15×15 k-mesh for the density of states): 25 to 28 s each on 4 vCPUs (AMD EPYC).", "Of these, the runs added for the analysis of the shells (methods run: r²SCAN) used 1.7 vCPU-minutes.", "Of these, the runs added for the analysis of the Fermi level (methods run: r²SCAN) used 1.9 vCPU-minutes.", "A calculation may also rest on runs that weren't added for it."]}}